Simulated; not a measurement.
{"formula": "Zr3C", "space_group": "R-3m", "property": "surface energy and work function", "of": {"face": "(1 0 -1 1)", "terminations": ["Zr, with Zr at 0.62 Å and C at 1.41 Å beneath it as cut", "Zr, with C at 0.79 Å beneath it as cut"]}, "method": {"name": "r²SCAN on a slab", "program": "dft", "known_error": "In our r²SCAN tests, work functions were 0.2 eV too low on average and up to 0.7 (37 faces of 16 crystals), and five elements' mean surface energies within 21% of measurement; compounds' are untested."}, "notes": ["The surface stress is rough: in our test on one face of a metal, it went from 0.8 to 1.9 N/m with the mesh and the thickness.", "The cut breaks 41.2 Zr–Zr (3.23 to 3.32 Å) and 7.5 Zr–C (2.31 Å) bonds per nm², for the two new faces together.", "The slab's two sides differ, so its energy and stress are their means, and any pair of numbers is in the order of the terminations.", "The slab is bare and stoichiometric. A learned potential (PET-OMat) chose its cut and starting positions, from which r²SCAN relaxed it, with its middle held. A reconstruction may have been missed, and no other thickness was tried."], "structure": {"cell": {"a": 3.286, "c": 24.227}, "sites": [["Zr", "3a", 0, 0, 0], ["Zr", "6c", 0, 0, 0.2207], ["C", "3b", 0, 0, 0.5]], "relaxed_in": "r²SCAN", "starting_structure": "a calculated one from the Alexandria database", "slab": {"atoms": 24, "thickness_A": 17.0, "surface_cell": {"a": 3.29, "b": 8.3, "gamma": 101.4}}}, "values": {"mean_surface_energy_J_per_m2": 1.94, "work_function_eV": [3.58, 3.14], "mean_tensile_surface_stress_averaged_over_directions_N_per_m": 1.2, "outer_atoms_move_out_from_slab_middle_A": [{"Zr": -0.44}, {"Zr": -0.23}]}, "ground_state": {"method": "r²SCAN", "program": "dft", "energy_above_hull_meV_per_atom": 82, "magnetic_order": "none"}, "notes_on_the_results": {"notes": ["Another cut of this face gives 1.9 J/m²."]}, "run_times": {"this_property": ["The learned potential PET-OMat, first guess at the structure, which DFT may not use (4 atoms): 9 s on 4 vCPUs (AMD EPYC).", "The learned potential PET-OMat, screening and relaxations of candidate slabs, 3 runs (at most 112 atoms): from 29 s (1 face) to 1.8 min (13 faces) on 16 vCPUs (AMD EPYC), summing to 3.2 min.", "r²SCAN relaxation in a fixed cell, 4 runs (cell with vacuum): from 2.0 min (24 atoms, 55 k-points, 8 steps) to 5.7 min (48 atoms, 33 k-points, 8 steps) on 16 vCPUs (AMD EPYC), summing to 14 min.", "r²SCAN single point, 6 runs: from 16 s (8 atoms, 1,530 k-points) to 1.9 min (24 atoms, 119 k-points, cell with vacuum) on 16 vCPUs, summing to 5.5 min.", "r²SCAN single point, 2 runs (4 atoms): 64 s (2,737 k-points) and 67 s (2,856 k-points) on 4 vCPUs (AMD EPYC).", "Together these used 6.1 vCPU-hours.", "These runs were for 4 cuts of its faces together."]}}